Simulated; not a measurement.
{"title": "The residual resistivity of WSi2 (C11b) with O between the sites, 5.8 for each 100 of all its sites", "composition, at.%": {"W": 31.5, "Si": 63.0, "O": 5.5}, "the perfect crystal": "WSi2 (C11b), I4/mmm (139)", "series": ["The residual resistivity of WSi2 (C11b) with O between the sites", "The residual resistivity of WSi2 (C11b) with defects, about 6 for each 100 of all the crystal's sites", "The residual resistivity of conductors with O between the sites, about 6 for each 100 of all the crystal's sites"], "method": "The Kubo–Greenwood formula, summed by our own script on the levels and velocities of plane-wave PAW DFT in VASP 6.6.1, in r²SCAN, PBEsol and LDA, all on structures that PBEsol relaxed at 520 eV on 2×2×2 k-points. Each method has one self-consistent run on each cell, on 8 other inequivalent k-points, at 400 eV, with a Gaussian smearing of 0.1 eV and the PBE PAW datasets O, Si and W. The runs have no spin, and no moments were tried. A periodic cell conducts perfectly by itself, so each one's conductivity, as a mean over directions, was summed with an added scattering rate η of 0.1 to 0.5 eV (a Lorentzian's half width), and fitted to 1/(ρ + aη) + cη. The result is the cells' mean ρ, and the extrapolation is our own. The atoms are at rest, so it leaves out phonons, as well as grain boundaries, surfaces, spin–orbit coupling and localisation beyond the cell.", "structures found by": "Three supercells of different shapes each had 63 W and 126 Si sites. In each, 11 O atoms were put at random, but at least 2.45 Å apart, on images of one place. That place is the lowest that the learned potential PET-MAD found for a lone one, by relaxing it from 8 holes and points between neighbours. Each cell was shaken and relaxed on PET-MAD, and PBEsol then relaxed its atoms and its cell. The disorder is frozen in, and wasn't annealed. We didn't calculate whether the crystal would hold so much, or would hold it in this form, so a real film may instead have other defects, clusters or a second phase.", "our tests": "We compared about 680 of our results with about 3 defects for each 100 sites, in PBEsol, with the dilute limit by another method and program, which they needn't match exactly. In hosts with ample carriers, about 530 defects with no spin gave a median of 0.99 times that limit, with four fifths between 0.78 and 1.22 times, and all between 0.3 and 2.5. Another 70 weak scatterers, whose limit is under 5 µΩ·cm, gave 0.8 to 2.3 times, and 34 that were run with spin 0.2 to 1.9. In semimetals and other hosts with few carriers, 46 gave 0.1 to 3.3 times. That leaves out the cases that we call unresolved and ten whose guests lay in another place, and no larger amount was compared. The functionals share these errors, so their spread is no bound on them.", "lab check": "This method narrowly passed its lab check on crystals. r²SCAN (or PBEsol, for three with moments) was off by a factor of 1.32 on average, where our limit for passing is 1.35, against the measured residual resistivities of 21 crystals with 2 to 26% of vacancies or solutes. It gave 0.6 to 1.3 times the measured value, but 3.5 times for one nitride whose perfect crystal is unstable. It put in the right order all ten pairs that differ only in amount, and whose measured values differ by over 20%. None had interstitials or exchanged atoms, and none was of NiAl, TiN, Ru, Mo, Rh or Ir.", "doubts": ["Some of these results are doubtful; see the notes after them."], "results": {"r²SCAN": {"the residual resistivity, in µΩ·cm": 286, "the same from each cell alone, µΩ·cm": [400, 261, 196], "the same from η of 0.2 to 0.6 eV, µΩ·cm": 360, "the same for the perfect crystal, which should give zero, µΩ·cm": 1.3, "states at the Fermi level, per eV and atom": 0.097, "the perfect crystal's states there": 0.069}, "PBEsol": {"the residual resistivity, in µΩ·cm": 250, "the same from each cell alone, µΩ·cm": [341, 228, 182], "the same from η of 0.2 to 0.6 eV, µΩ·cm": 313, "the same for the perfect crystal, which should give zero, µΩ·cm": 1.2, "states at the Fermi level, per eV and atom": 0.12, "the perfect crystal's states there": 0.073}, "LDA": {"the residual resistivity, in µΩ·cm": 248, "the same from each cell alone, µΩ·cm": [337, 225, 181], "the same from η of 0.2 to 0.6 eV, µΩ·cm": 311, "the same for the perfect crystal, which should give zero, µΩ·cm": 1.2, "states at the Fermi level, per eV and atom": 0.12, "the perfect crystal's states there": 0.074}}, "the methods' range, as % of their mean": 15, "the resistivity over the number of defects for each 100 of all the sites, µΩ·cm": {"r²SCAN": 49, "PBEsol": 43, "LDA": 43}, "each element's rough share of the states at the Fermi level within the atoms' spheres, in r²SCAN, %": {"W": 76, "Si": 21, "O": 3}, "the relaxed cells, in PBEsol": {"density, g/cm³": 9.65, "the perfect crystal's density, g/cm³": 9.95, "swelling over the perfect crystal with as many sites, % by volume (unsure by 0.5 points or more)": 4.4, "a guest's mean number of host atoms within 1.25 times its distance from the second nearest": {"Si": 2.1, "W": 2.0}, "the largest principal strain of any cell against the perfect crystal, at equal volumes, % (unsure by up to 2 points)": 1.5, "rms move of the atoms from their sites, Å": 0.14, "shortest and typical distance from an atom of the first element to the nearest of the second, Å": {"O–O": [2.23, 3.91], "O–W": [2.02, 2.07], "O–Si": [1.63, 1.79], "W–W": [2.89, 3.14], "W–Si": [2.36, 2.54], "Si–Si": [2.31, 2.57]}}, "the first cell": {"vectors, Å": [[-11.342, 4.861, 3.98], [6.507, 9.763, 7.984], [1.623, 8.065, -11.885]], "atoms, Å": [["O", -4.29, 9.74, -4.79], ["O", -3.22, 4.95, 0.75], ["O", -3.24, 10.95, -6.71], ["O", -3.19, 10.67, -3.08], ["O", -1.64, 13.04, 0.88], ["O", 1.66, 6.48, -4.77], ["O", -4.9, 9.75, 0.75], ["O", -4.85, 6.49, 4.78], ["O", -3.2, 8.05, -3.22], ["O", 4.95, 9.73, 7.13], ["O", -1.71, 9.84, -4.76], ["Si", 1.66, 8.08, -9.25], ["Si", 1.66, 8.19, -6.72], ["Si", -1.64, 11.12, -9.24], ["Si", -1.54, 11.68, -6.45], ["Si", -1.56, 4.81, -1.34], ["Si", -1.52, 4.88, 1.41], ["Si", 0.0, 6.3, -5.41], ["Si", 0.08, 6.42, -2.56], ["Si", 1.61, 11.31, -9.2], ["Si", 1.61, 11.39, -6.6], ["Si", 1.61, 4.82, -1.25], ["Si", 1.61, 4.87, 1.35], ["Si", -6.54, 13.01, -5.18], ["Si", -6.54, 13.06, -2.6], ["Si", -6.45, 6.48, 2.66], ["Si", -4.94, 14.57, -6.46], ["Si", -5.22, 8.05, -1.37], ["Si", -4.88, 8.07, 1.41], ["Si", -3.06, 9.01, -5.57], ["Si", -3.41, 9.4, -2.07], ["Si", -3.26, 12.95, -5.05], ["Si", -3.25, 13.1, -2.56], ["Si", -3.25, 6.64, 2.7], ["Si", -1.52, 14.61, -6.46], ["Si", -1.39, 8.22, -1.2], ["Si", -1.56, 8.16, 1.39], ["Si", 0.07, 9.68, -5.35], ["Si", 0.01, 9.82, -2.52], ["Si", 0.1, 13.04, -5.2], ["Si", 0.1, 13.05, -2.56], ["Si", 0.01, 6.55, 2.71], ["Si", 0.01, 6.53, 5.31], ["Si", 1.64, 8.16, -1.24], ["Si", 1.64, 8.12, 1.37], ["Si", 3.22, 9.77, -5.23], ["Si", 3.25, 9.77, -2.58], ["Si", 3.25, 12.98, -5.22], ["Si", 3.26, 12.98, -2.63], ["Si", 3.24, 6.52, 2.71], ["Si", 3.21, 6.5, 5.3], ["Si", -8.01, 11.35, -1.41], ["Si", -8.16, 11.37, 1.42], ["Si", -8.1, 8.2, 6.69], ["Si", -6.5, 16.24, -2.59], ["Si", -6.64, 9.76, 2.74], ["Si", -6.51, 9.78, 5.35], ["Si", -5.02, 11.43, -1.29], ["Si", -4.82, 11.44, 1.47], ["Si", -4.86, 8.27, 6.74], ["Si", -3.24, 16.23, -2.59], ["Si", -3.13, 9.81, 2.77], ["Si", -3.23, 9.79, 5.34], ["Si", -1.49, 11.49, -1.24], ["Si", -1.43, 11.35, 1.52], ["Si", -1.6, 8.19, 6.68], ["Si", 0.01, 16.19, -2.61], ["Si", 0.09, 9.75, 2.75], ["Si", 0.01, 9.75, 5.32], ["Si", 1.67, 11.37, -1.26], ["Si", 1.7, 11.37, 1.39], ["Si", 1.62, 8.13, 6.64], ["Si", 3.26, 16.18, -2.62], ["Si", 3.27, 9.74, 2.7], ["Si", 3.16, 9.73, 5.25], ["Si", 4.86, 11.36, -1.27], ["Si", 4.88, 11.36, 1.36], ["Si", 6.49, 16.07, -5.33], ["Si", 6.54, 16.2, -2.59], ["Si", -6.54, 12.98, 2.74], ["Si", -6.49, 12.98, 5.35], ["Si", -4.92, 14.64, -1.27], ["Si", -4.92, 14.6, 1.37], ["Si", -4.85, 17.84, -1.25], ["Si", -4.85, 17.83, 1.34], ["Si", -4.86, 11.39, 6.69], ["Si", -4.8, 11.38, 9.28], ["Si", -3.33, 13.0, 2.82], ["Si", -3.24, 12.98, 5.35], ["Si", -1.62, 14.59, -1.29], ["Si", -1.66, 14.72, 1.45], ["Si", -1.61, 17.82, -1.25], ["Si", -1.63, 17.79, 1.33], ["Si", -1.59, 11.37, 6.67], ["Si", -1.59, 11.36, 9.28], ["Si", 0.16, 13.01, 2.78], ["Si", 0.03, 13.0, 5.33], ["Si", 1.68, 14.61, -1.29], ["Si", 1.68, 14.61, 1.35], ["Si", 1.61, 17.77, -1.31], ["Si", 1.54, 17.72, 1.26], ["Si", 1.63, 11.36, 6.63], ["Si", 1.62, 11.3, 9.24], ["Si", 3.3, 12.98, 2.71], ["Si", 3.25, 13.0, 5.3], ["Si", 4.89, 14.58, -1.29], ["Si", 4.89, 14.54, 1.31], ["Si", 4.91, 17.76, -1.34], ["Si", -1.43, 7.92, -6.78], ["Si", 4.88, 11.44, 6.54], ["Si", 0.04, 9.65, -10.54], ["Si", 6.5, 12.94, 2.7], ["Si", 0.01, 3.18, -2.64], ["Si", -4.84, 14.6, 6.68], ["Si", -4.7, 14.6, 9.22], ["Si", -3.3, 16.2, 2.71], ["Si", -3.25, 16.18, 5.32], ["Si", -1.56, 21.05, -1.24], ["Si", -8.06, 11.31, -6.59], ["Si", -1.6, 14.59, 6.68], ["Si", -8.08, 4.84, 1.32], ["Si", -0.02, 16.15, 2.67], ["Si", -0.06, 16.16, 5.33], ["Si", -4.87, 11.22, -9.26], ["Si", -4.98, 11.49, -6.43], ["Si", -4.89, 4.85, -1.35], ["Si", -4.95, 4.83, 1.34], ["Si", 3.3, 16.16, 2.61], ["Si", -3.17, 6.35, -2.58], ["Si", -3.2, 19.42, 2.68], ["Si", -9.72, 9.55, -2.75], ["Si", -9.68, 6.48, 2.7], ["Si", -9.69, 6.52, 5.33], ["Si", -8.16, 8.05, -1.36], ["Si", -8.11, 8.05, 1.37], ["Si", -6.63, 9.63, -5.3], ["Si", -6.51, 9.71, -2.66], ["W", -9.47, 12.93, -7.8], ["W", -3.22, 3.02, -0.11], ["W", -1.61, 4.83, -3.99], ["W", 0.06, 6.38, -7.96], ["W", -0.04, 3.2, 0.03], ["W", -9.74, 9.5, 0.15], ["W", -8.02, 4.88, 3.99], ["W", -6.48, 6.44, 0.03], ["W", -5.15, 7.98, -4.06], ["W", -3.24, 9.42, -8.07], ["W", -4.83, 4.66, 3.74], ["W", -3.26, 6.84, -0.12], ["W", -1.27, 7.88, -4.06], ["W", -0.01, 9.75, -7.9], ["W", -1.64, 4.95, 3.96], ["W", -0.02, 6.46, 0.08], ["W", 1.61, 8.33, -3.81], ["W", 3.25, 9.78, -7.91], ["W", 1.61, 4.9, 3.99], ["W", 3.2, 6.51, 0.08], ["W", -8.13, 11.32, -3.94], ["W", -8.08, 8.09, 4.05], ["W", -6.79, 9.7, -0.08], ["W", -4.99, 11.49, -3.87], ["W", -4.88, 8.37, 3.88], ["W", -2.9, 9.95, 0.16], ["W", -1.49, 11.65, -3.78], ["W", -1.62, 8.14, 4.06], ["W", 0.13, 9.77, 0.14], ["W", 1.63, 11.37, -3.96], ["W", 1.62, 8.12, 4.0], ["W", 3.29, 9.76, 0.07], ["W", 4.85, 11.37, -3.92], ["W", 4.88, 8.14, 4.04], ["W", -6.58, 12.94, 0.08], ["W", -4.89, 14.67, -3.92], ["W", -6.49, 9.8, 8.01], ["W", -4.9, 11.38, 4.05], ["W", -3.51, 13.01, -0.03], ["W", -1.59, 14.67, -3.94], ["W", -3.22, 9.79, 8.0], ["W", -1.55, 11.41, 4.03], ["W", 0.24, 13.01, -0.02], ["W", 1.67, 14.61, -3.93], ["W", -0.02, 9.74, 7.94], ["W", 1.66, 11.38, 4.02], ["W", 3.29, 12.97, 0.05], ["W", 4.9, 14.6, -3.94], ["W", 4.72, 17.77, -3.87], ["W", 4.91, 11.33, 4.03], ["W", 6.48, 12.94, 0.01], ["W", -4.88, 14.61, 4.04], ["W", -3.24, 16.2, 0.05], ["W", -3.18, 12.97, 7.97], ["W", -1.62, 14.57, 3.99], ["W", -0.02, 16.16, 0.04], ["W", 0.04, 12.98, 7.97], ["W", 1.68, 14.67, 4.02], ["W", 3.29, 16.15, 0.0], ["W", -3.22, 19.48, 0.04], ["W", -3.19, 16.21, 7.97], ["W", -1.67, 17.75, 3.98], ["W", 0.04, 19.46, 0.08]]}, "notes_on_the_results": {"doubts": ["In r²SCAN, PBEsol and LDA the cells differ so much that the value is over 15% unsure.", "In r²SCAN, PBEsol and LDA a higher range of η moves the value by over 20%.", "In r²SCAN, PBEsol and LDA the cells have so few levels near the Fermi level that the extrapolation is doubtful.", "The perfect crystal has few or slow carriers, which so few k-points sample poorly, so with few or weak defects the value may be off severalfold."]}, "run_times": ["relaxations with the learned potential PET-MAD, and not DFT, 5 runs (55 to 200 atoms): 39 to 81 s each on 4 vCPUs (AMD EPYC).", "PBEsol relaxation, in VASP, 6 runs (189 to 200 atoms): 356 to 3,608 s each on 32 vCPUs (AMD EPYC).", "r²SCAN single point with optical matrix elements, in VASP, 6 runs (189 to 200 atoms): 620 to 1,870 s each on 32 vCPUs (AMD EPYC, Intel Xeon).", "PBEsol single point with optical matrix elements, in VASP, 6 runs (189 to 200 atoms): 425 to 1,089 s each on 32 vCPUs (AMD EPYC, Intel Xeon).", "LDA single point with optical matrix elements, in VASP, 6 runs (189 to 200 atoms): 498 to 1,180 s each on 32 vCPUs (AMD EPYC, Intel Xeon)."]}